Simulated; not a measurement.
{"material": "amorphous La₆₉Zr₃₁ oxide", "nominal_atomic_percent": {"La": 25.99, "O": 62.34, "Zr": 11.68}, "how_its_cells_were_made": "The learned potential PET-MAD-S 1.6 cooled 6 melts of about 100 atoms (starting temperature 4000 to 4400 K) at 88 to 97 K/ps, with its pressure corrected to DFT's, to 45% of their starting temperature, and then to 300 K in a few ps. VASP, in r²SCAN+rVV10 without spin, then relaxed each glass's atoms and volume at 0 K. Springs kept the hot anions from pairing. So fast a quench leaves more disorder than a real glass has, and the composition may really crystallise or unmix.", "cell": "Number 3 of 6. One cell's values scatter about the glass's.", "atoms_in_the_cell": {"La": 26, "O": 61, "Zr": 11}, "structure": {"method": "A learned potential's quench, last relaxed in r²SCAN+rVV10 by our DFT code.", "cubic_cell_side_angstrom": 11.611, "positions_angstrom": {"La": [[5.21, 0.18, 4.29], [8.0, 4.84, 0.39], [8.14, 1.28, 0.86], [8.75, 9.93, 9.32], [1.71, 7.54, 4.15], [2.81, 9.89, 6.69], [2.23, 8.06, 10.31], [3.24, 5.66, 7.24], [7.23, 9.48, 1.43], [2.81, 3.91, 3.74], [2.96, 2.03, 8.07], [4.45, 11.02, 10.85], [9.89, 2.2, 8.82], [9.36, 6.55, 3.73], [4.32, 7.18, 1.81], [2.01, 10.99, 2.49], [0.29, 0.46, 5.44], [5.87, 7.74, 9.87], [5.84, 7.68, 5.28], [10.92, 9.23, 1.22], [8.29, 5.7, 7.47], [8.31, 1.43, 5.8], [10.14, 6.76, 10.34], [11.5, 7.72, 7.13], [1.78, 2.29, 0.03], [4.63, 4.44, 10.61]], "O": [[3.41, 7.64, 6.05], [2.74, 8.83, 2.61], [1.25, 3.87, 7.47], [0.62, 4.58, 11.49], [9.21, 8.73, 11.32], [5.51, 1.93, 10.98], [6.68, 3.18, 1.56], [0.49, 7.38, 0.1], [4.98, 0.51, 8.73], [6.72, 10.13, 10.68], [7.92, 6.95, 5.55], [9.71, 7.94, 8.38], [10.44, 2.51, 6.48], [1.01, 6.42, 8.84], [5.17, 10.06, 5.93], [10.45, 5.75, 6.01], [6.03, 0.16, 1.67], [9.08, 10.98, 1.6], [8.96, 8.84, 3.1], [3.64, 3.51, 0.98], [5.8, 6.12, 0.22], [3.37, 0.67, 1.1], [2.17, 5.84, 2.35], [0.87, 9.17, 5.68], [4.8, 5.48, 3.72], [8.1, 2.28, 10.34], [2.67, 3.74, 9.72], [6.96, 8.9, 7.98], [7.5, 11.45, 4.18], [5.84, 1.39, 6.19], [2.75, 11.47, 4.66], [5.12, 3.26, 8.52], [10.49, 11.51, 9.45], [10.3, 4.61, 9.01], [0.81, 2.72, 4.57], [7.6, 3.1, 7.68], [9.83, 6.04, 0.98], [1.07, 10.25, 11.33], [9.63, 2.96, 1.25], [7.58, 5.54, 2.62], [7.61, 0.25, 8.16], [1.22, 9.35, 8.62], [3.94, 6.45, 9.46], [7.81, 6.1, 9.8], [4.35, 9.57, 8.71], [2.51, 0.65, 9.99], [5.82, 8.44, 3.01], [0.82, 1.71, 2.02], [11.13, 4.65, 3.17], [11.42, 10.69, 3.25], [11.43, 7.44, 2.79], [7.19, 3.63, 4.98], [0.36, 2.33, 9.69], [9.84, 11.07, 5.72], [4.26, 8.67, 11.51], [4.84, 2.52, 3.39], [3.79, 3.55, 6.09], [5.77, 5.56, 6.88], [1.66, 5.4, 5.3], [1.44, 0.26, 7.5], [9.77, 1.38, 3.78]], "Zr": [[0.28, 5.83, 1.5], [9.38, 10.72, 3.77], [6.53, 1.85, 9.09], [0.7, 4.42, 9.42], [5.76, 3.53, 6.52], [5.9, 10.56, 7.72], [4.93, 1.95, 1.37], [0.07, 4.12, 5.87], [0.84, 11.18, 9.48], [10.88, 2.66, 2.78], [6.3, 4.22, 3.32]]}}, "density": {"method": "The volume that VASP's r²SCAN+rVV10 gave after the learned potential's quench.", "known_error": "It was 4% from the measured density (root mean square) in 45 oxide glasses and dense films.", "g_per_cm3": 5.93}, "thermal_conductivity": {"method": "Calculated by the harmonic theory of Allen and Feldman, in r²SCAN+rVV10 without spin, by our plane-wave PAW DFT code. That relaxed the cell's atoms again at its volume, to 0.003 eV/Å, and found its force constants by perturbation theory, at 500 eV and Γ. They were interpolated to 4×4×4 wavevectors, with the long-ranged forces of the Born charges. A mode's diffusivity sums its couplings to the others by the heat flux, and we gave that sum's delta function a Gaussian's standard deviation of 0.89 meV, which is four spacings of the lower half of the modes. The modes have Bose–Einstein statistics, and the structure is frozen at every temperature. Anharmonicity, the long free paths of sound waves, any electrons' heat and a film's interfaces are left out.", "known_error": "It usually reads low, and it failed its check on films. For about 55 bulk oxide glasses at room temperature, it gave a median 0.8 of the measured value, and 0.65 to 1.1 for eight in ten. About a quarter of those were measured as diffusivities, which we multiplied by our own heat capacities. For 19 oxide and nitride films the median was 0.8 too, but that range was 0.5 to 1.6, and it predicted the changes between one laboratory's films no better than assuming none. In–Zn and In–Ga–Zn oxides read 0.45 to 0.75, and no oxide of Hf or Zr could be checked. Other temperatures are nearly unchecked, and the cold values can be much lower still, as Si₃N₄'s was at 100 K.", "at_300_k_w_per_m_k": 0.739, "along_x_y_and_z_at_300_k_w_per_m_k": [0.78, 0.7, 0.737], "by_temperature_w_per_m_k": {"100 K": 0.418, "150 K": 0.55, "200 K": 0.64, "250 K": 0.699, "300 K": 0.739, "400 K": 0.786, "500 K": 0.811, "600 K": 0.826}}, "dielectric_response": {"method": "Perturbation theory in r²SCAN+rVV10 by our DFT code, on a shifted 2×2×2 mesh, with the ions' part from the harmonic modes at Γ. One soft mode can dominate that part in a cell.", "known_error": "These weren't themselves checked against measurements. In 356 oxide cells both constants were a median 2% above those of a method in VASP, whose static constant erred by about 25% against measured oxides. That one was 1.6 to 1.8 times too high for five of nine films with much La or Zr, and only 0.4 to 0.6 of the four highest measured constants, those of Nb₂O₅, SrTa₂O₆, LaLuO₃ and a bismuth borate.", "electronic_dielectric_constant": 4.3, "static_dielectric_constant": 24.1, "mean_born_charges_e": {"La": 4.13, "O": -2.63, "Zr": 4.82}}, "run_times": ["r²SCAN+rVV10 relaxation, perturbation theory with a field and Allen–Feldman sums in our DFT code (98 atoms): 618 s on 16 vCPUs (AMD EPYC)."]}